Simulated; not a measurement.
{"film": "amorphous In–Ga oxide (In:Ga = 1:1)", "defect": "one H in an oxygen vacancy", "method": "Plane-wave PAW DFT in VASP 6.6.1, with the potentials In_d, Ga_d_GW, Zn, O and H, at 450 eV, in a periodic amorphous cell of about 72 metal atoms, made self-consistent at the one k-point (¼, ¼, ¼). Each run begins with a rough one in PBEsol, which in a charged cell gives a BRMIX warning, as it starts from neutral atoms. Every run is a single point at a structure that r²SCAN relaxed in our DFT code, in a cell that a learned potential had quenched. A defect's structure is a minimum from a search about one site. It needn't be the lowest there, nor its charge the stable one. The cell has one defect for about 100 O, and a uniform background cancels any charge. Its O are matched to the perfect film's by the least movement, which also names any vacant site, and a distance from the defect is from the nearest of that site and its H. r²SCAN and LAK are meta-GGAs, and HSE06 is a screened hybrid. A quadrupole coupling, as NMR sees it, is C_Q = eQV_zz/h, where V_zz is the largest principal value in size of the electric field gradient at the nucleus, with the atoms at rest and no spin. η is that tensor's asymmetry, from 0 to 1, and near 1 the sign of C_Q means little. Q is 2.85783 for ²H, −25.58 for ¹⁷O, 772 for ¹¹⁵In, 107 for ⁷¹Ga and 122 for ⁶⁷Zn, in mb (Pyykkö, Mol. Phys. 116, 1328, 2018), the last good to 8%. The cores are frozen, so their polarisation is left out. The atoms described are any H, any hydroxyl's O, the nearest metal to any H on metal and, where electrons are trapped, the nearby metal or pair of metals whose spheres gain most s electrons in r²SCAN. Beside an H, those must also match the metals that hold the electrons in our DFT code. If that leaves no O or no metal, the most changed one is added, which is that within 4 Å whose 1s level the defect moves most, up or down. In, Ga and Zn count as bonded to O within 2.65, 2.35 and 2.5 Å, and to H within 2.45, 2.2 and 2.25, and H to O within 1.3.", "film's_making": "The film is modelled by 8 cubic, periodic and stoichiometric cells of 180 atoms, with no surface and no hydrogen of their own. A learned potential cooled each from a melt, at 10 K/ps from 1,900 to 700 K, at no pressure. r²SCAN relaxed the cells to zero pressure, though a cube keeps a shear stress of about 1 GPa, and aged them: it put a vacancy (neutral, and +2) or a proton at each O, or a hydride beside each metal atom, relaxed, undid that and relaxed again, and kept any form that was over 0.04 eV lower with no O–O or metal–metal bond. A wider search can still find lower ones. A sputtered or ALD film isn't made so, and its structure may differ.", "known_errors": "Against PySCF's r²SCAN with all electrons in 11 small molecules, the gradients at In, Ga and Zn were on average 10 to 12% too small with the usual potentials, and 2 to 4% with semicore ones, which free the next s and p shells. With either they were about 4% too small at O, and 3% too large at H. In four cells of amorphous InGaZnO₄, semicore potentials raised In's by 10%, Ga's by 9% and Zn's by 4%. No value here is corrected for that. In five defects' cells with the usual potentials, a cutoff of 600 eV or four k-points moved an element's in r²SCAN by under 1% on average. No larger cell was tried, and no second code has repeated a film.", "lab_check": "Against seven measured couplings of Zn, Ga and O in crystalline oxides and hydroxides, r²SCAN's median miss was 20%, which misses our bar of 15%, LAK's 20% and HSE06's 18%. r²SCAN's were 20 to 26% too small at three Ga, 43% at the one Zn, and up to 17% too large at three O. With semicore potentials, which we tried afterwards, its median miss was 18%. We found none at In or H, or in a film.", "series": "Quadrupole couplings: single H atoms in oxygen vacancies in amorphous In–Ga oxide (In:Ga = 1:1)", "cell": {"name": "cell 1, site 78", "atoms_with_no_defect": "In36 Ga36 O108", "side_Å": 13.14, "film's_density_g/cm³": 6.02}, "charge": "+1", "hydrogen_is": "H on metal", "metals_about_the_vacant_site_in_the_perfect_film": "In3", "atoms_within_4_Å_of_the_defect_or_described_below,_by_their_numbers_in_this_cell,_xyz_in_Å": "the vacant site: -0.22 -0.27 0.47; H 179: 0.00 0.00 0.00; In 0: 1.73 0.53 0.01; In 6: -1.87 0.62 -0.25; O 94: -2.27 -1.28 0.50; In 32: -0.81 -2.68 0.86; O 92: 1.68 0.66 2.34; O 74: 0.98 2.69 0.40; O 151: 0.77 -2.82 -0.46; O 84: 1.22 -2.22 2.13; O 130: -2.10 -0.35 -2.29; O 152: -1.68 2.34 -1.29; O 120: -1.50 2.46 1.47; O 134: 2.34 1.13 -1.88; O 168: 3.10 -1.16 -0.03; Ga 57: 1.36 -0.84 3.40; In 35: 0.39 2.51 2.40; Ga 45: 2.31 -2.75 0.52; O 86: -3.82 0.74 0.67; Ga 70: -0.79 -0.88 -3.59; In 3: -0.79 3.80 -0.11; O 170: 3.39 1.76 0.74; Ga 37: -3.91 -1.12 1.46", "nuclei": [{"nucleus": "²H of atom 179", "is": "an H on metal", "neighbours_(and_how_many_O_each_metal_has)": "In at 1.81 Å (5 O), In at 1.99 Å (5 O); nearest O at 2.65 and 2.88 Å", "C_Q_MHz": {"r²SCAN": 0.068, "LAK": 0.071, "HSE06": 0.07}, "η": {"r²SCAN": 0.15, "LAK": 0.16, "HSE06": 0.15}}, {"nucleus": "¹⁷O of atom 120", "is": "the most changed O within 4 Å", "neighbours_(and_how_many_O_each_metal_has)": "In at 2.11 Å (5 O), In at 2.14 Å (6 O), In at 2.19 Å (5 O), In at 2.55 Å (5 O)", "from_the_defect_Å": 3.18, "in_the_perfect_film": "In at 2.06 Å (5 O), In at 2.10 Å (6 O), In at 2.12 Å (5 O)", "moved_from_there_Å": 0.43, "in_the_perfect_film_in_r²SCAN": {"C_Q_MHz": 4.57, "η": 0.69}, "C_Q_MHz": {"r²SCAN": -2.76, "LAK": -2.53, "HSE06": -2.97}, "η": {"r²SCAN": 0.85, "LAK": 0.95, "HSE06": 0.77}}, {"nucleus": "¹¹⁵In of atom 0", "is": "the nearest metal to an H on metal", "neighbours": "O at 2.08, 2.18, 2.20, 2.31 and 2.34 Å; H at 1.81 Å; nearest metal Ga at 3.10 Å", "from_the_defect_Å": 1.81, "in_the_perfect_film": "O at 2.06, 2.09, 2.19, 2.25, 2.29 and 2.36 Å; nearest metal Ga at 3.12 Å", "moved_from_there_Å": 0.13, "in_the_perfect_film_in_r²SCAN": {"C_Q_MHz": -237, "η": 0.1}, "C_Q_MHz": {"r²SCAN": -206, "LAK": -203, "HSE06": -212}, "η": {"r²SCAN": 0.54, "LAK": 0.54, "HSE06": 0.54}}], "other_atoms_within_4_Å": {"columns": "the atom (and its neighbours), its distance from the defect in Å, C_Q in MHz in the perfect film in r²SCAN, the same here in r²SCAN, LAK and HSE06, and η here in r²SCAN", "rows": ["In 6 (5 O and 1 H, was 5 O) 1.99 263 -352 -351 -375 0.78", "O 94 (In2Ga, was In3Ga) 2.29 -2.33 4.08 3.65 4.36 0.37", "In 32 (5 O) 2.52 181 235 232 249 0.76", "O 92 (In2Ga2) 2.82 2.82 2.63 2.55 2.70 0.59", "O 74 (In3Ga) 2.89 0.47 0.72 0.69 0.75 0.26", "O 151 (In2Ga) 2.89 4.98 4.47 4.13 4.68 0.59", "O 84 (In2Ga2, was InGa2) 2.94 3.70 -2.67 -2.51 -2.79 0.48", "O 130 (In3Ga) 3.13 -3.19 -2.43 -2.31 -2.48 0.55", "O 152 (In2Ga) 3.16 4.98 -4.98 -4.61 5.24 0.98", "O 134 (In2Ga) 3.21 3.79 3.44 3.16 3.60 0.74", "O 168 (InGa2) 3.31 5.18 5.21 4.85 5.42 0.28", "Ga 57 (4 O) 3.38 17.4 21.9 21.9 22.6 0.70", "In 35 (5 O) 3.44 343 378 372 397 0.56", "Ga 45 (4 O) 3.54 24.2 27.1 27.5 27.9 0.73", "O 86 (In3Ga) 3.75 1.45 1.27 1.09 1.43 0.36", "Ga 70 (4 O) 3.78 35.3 33.6 33.6 34.7 0.39", "In 3 (5 O) 3.89 266 223 220 236 0.69", "O 170 (In2Ga2) 3.90 -3.02 -2.96 -2.85 -3.04 0.85", "Ga 37 (5 O) 3.91 -17.9 21.3 21.5 22.0 0.72"]}, "run_times": ["r²SCAN ground state, with core levels and field gradients, in VASP, 2 runs (180 atoms): 832 to 935 s each on 16 vCPUs (AMD EPYC).", "LAK ground state, with core levels and field gradients, in VASP (180 atoms): 1,113 s on 16 vCPUs (AMD EPYC).", "HSE06 ground state, with core levels and field gradients, in VASP (180 atoms): 2,938 s on 16 vCPUs (Intel Xeon)."]}